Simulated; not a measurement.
{"formula": "CdTe", "space_group": "Pbca", "property": "orbital make-up of the electronic states", "method": {"name": "r²SCAN+rVV10, with Löwdin's projections of the states", "program": "our DFT code", "known_error": "In our tests on 61 crystals, our DFT code and VASP agreed within 0.05 eV on a centre and 1 point on a share nine times in ten, but another choice of orbitals often changes a share by 10 to 60% of itself, and typically moves a centre by 0.1 eV, or by 0.3 for an early metal's d and 0.7 for a metal's p."}, "notes": ["Our DFT code projects the states on free atoms' orbitals, made orthogonal by Löwdin's method, and our own script averages over energy, so counts and shares are approximate.", "A shell's centre is the mean energy of the middle 80% of its filled states, over all its element's atoms, and its marks are the means around their 10% and 90% points. Its count includes its share of the bonds, so a formally empty shell has one too.", "In our tests against measurement (in arXiv:1505.05245 and arXiv:2007.11150), r²SCAN put the d states of Zn and Cd 1.6 to 3.2 eV too high.", "Energies are from the valence-band top, and states are counted down to −17 eV. A shell may have gaps between its marks, so its centre is a mean and needn't be a level. Weight in a distant band can pull a mark far out, and the centre too.", "The shares of the highest filled and the lowest empty state are means over any states that are degenerate with them. Those within 0.3 eV can differ, since a flatter band nearby can outweigh that state.", "These states are calculated without spin–orbit coupling, which would split Te 5p.", "The remaining notes are on the crystal's structure and ground state.", "The gap in r²SCAN+rVV10 is typically 20 to 30% too narrow, by our tests.", "With spin–orbit coupling a gap in r²SCAN+rVV10 is usually too narrow, so it needn't be nearer the real one than the gap without."], "caution": "Some of these results are doubtful; see the notes after them.", "structure": {"cell": {"a": 7.457, "b": 9.332, "c": 8.033}, "sites": [["Cd", "8c", 0.1357, 0.1504, 0.1057], ["Te", "8c", 0.2384, 0.611, 0.4313]], "relaxed_in": "r²SCAN+rVV10", "starting_structure": "a calculated one from the Alexandria database"}, "values": {"filled_shells": {"Cd 4d": {"electrons_per_atom": 10.0, "centre_eV": -8.39, "lower_mark_eV": -8.6, "upper_mark_eV": -8.0}, "Te 5s": {"electrons_per_atom": 1.9, "centre_eV": -10.77, "lower_mark_eV": -11.2, "upper_mark_eV": -7.2}, "Te 5p": {"electrons_per_atom": 5.1, "centre_eV": -1.98, "lower_mark_eV": -4.4, "upper_mark_eV": -0.7}}, "shares_within_0.3_eV_of_the_valence_band_top_percent": {"Te 5p": 94, "Cd 4d": 4, "the rest": 3}, "shares_within_0.3_eV_of_the_conduction_band_bottom_percent": {"Te 5s": 22, "Te 5p": 17, "the rest": 61}, "shares_of_the_highest_filled_state_percent": {"Te 5p": 94, "Cd 4d": 4, "the rest": 2}, "shares_of_the_lowest_empty_state_percent": {"Te 5s": 25, "Te 5p": 10, "the rest": 64}}, "ground_state": {"method": "r²SCAN+rVV10", "program": "our DFT code", "energy_above_hull_meV_per_atom": 53, "magnetic_order": "none"}, "notes_on_the_results": {"notes": ["At the conduction-band bottom the band is so light that few k-points lie near it, so the shares within 0.3 eV of it may be off by 10 points.", "The rest of the states lies in shells that aren't named, such as most elements' outer s, or in no orbital, as between the atoms. At the conduction-band bottom it is so large that the named shells are a poor description. Most metals' empty p shells aren't projected on, so their neighbours' counts and shares take in part of that weight.", "The remaining notes are on the crystal's structure and ground state.", "The crystal's relaxation moved far from the starting structure.", "The crystal lies 53 meV per atom above another structure of this formula, a measured one (COD 9008840) in space group F-43m.", "The ground state's band edges weren't searched for again with spin–orbit coupling, so its gap with that may be too wide."]}, "run_times": {"this_property": ["Our DFT code, r²SCAN+rVV10 single point with density of states (16 atoms, 36 k-points, 336-point k-mesh for the density of states): 45 s on 16 vCPUs (AMD EPYC)."]}}